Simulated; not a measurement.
{"formula": "La2Cu2O2TeS", "space_group": "P4mm", "property": "lattice thermal conductivity", "of": {"temperature_K": 300}, "method": {"name": "the phonons' Boltzmann equation with three-phonon, four-phonon and isotope scattering, and wave-like tunnelling between branches, on forces from r²SCAN", "program": "The DFT code, phono3py 4.13 and FourPhonon 1.3, with our own scripts for the force constants", "known_error": "In our tests near 300 K, some in PBEsol, crystals that were too anharmonic for this method or had imaginary modes came out at 0.3 to 4 times the measured value."}, "notes": ["Te and S are ordered here on sites with like surroundings, over which a real sample may mix them at random. The conductivity is the ordered model's. Scattering by disorder is left out, so the disordered alloy's may be several times lower, above all where it mixes unlike masses.", "An element's sites are numbered in the order in which the structure lists them.", "Wavevectors q are in the reciprocal axes of the conventional cell.", "The values leave out spin–orbit coupling.", "The remaining notes are on the crystal's structure and ground state.", "r²SCAN puts Cu's and Ag's filled d levels too high, so such a compound's gap is typically 0.6 to 1.1 eV too narrow, and can close.", "With spin–orbit coupling a gap in r²SCAN is usually too narrow, so it needn't be nearer the real one than the gap without."], "caution": "Some of these results are doubtful; see the notes after them.", "values": {"conductivity_W_per_m_K": null}, "structure": {"cell": {"a": 4.075, "c": 9.011}, "sites": [["La", "1a", 0, 0, 0], ["La", "1b", 0.5, 0.5, 0.2725], ["Cu", "2c", 0.5, 0, 0.6798], ["O", "2c", 0.5, 0, 0.1371], ["Te", "1a", 0, 0, 0.488], ["S", "1b", 0.5, 0.5, 0.8194]], "relaxed_in": "r²SCAN", "starting_structure": "a calculated one from the Open Quantum Materials Database"}, "ground_state": {"method": "r²SCAN", "program": "dft", "energy_above_hull_meV_per_atom": 25, "magnetic_order": "none"}, "notes_on_the_results": {"notes": ["The conductivity isn't settled, since at 300 K the calculated widths of its phonons are on average 19.2% of their frequencies, counting none as over 100%, and we trust this perturbation theory only up to 8%. Without four-phonon scattering, whose calculated rates are unsure once they are so high, the mean width would be 7.9%. The fitted force constants give no imaginary phonon.", "The solution itself came to 1.33 W/(m K), as a mean over directions. That and the figures below may be far off, and count as no values. In our tests, crystals that were too anharmonic mostly came out at 0.4 to 0.9 times their measured conductivities, but CuI at 4 times. The force constants were fitted to the forces in 140 randomly displaced supercells, with Born charges found by perturbation theory with r²SCAN.", "By direction, the solution came to 1.84 W/(m K) in the plane of a and b, and 0.31 along c.", "The heat capacity is 2.03 MJ/(m³ K). In displacements as large as classical thermal motion's, the cubic forces are 19% of the harmonic ones. The strongest bonds set that figure, which says little of a loosely held atom. Over all the modes, most of which carry little heat, the phonons' widths are on average 19.2% of their frequencies, and would be 7.9% without four-phonon scattering. Four-phonon collisions make 17% of the scattering of those that carry the heat.", "Half of the heat is carried by phonons below 330 cm⁻¹, and nine tenths below 431, in a spectrum that reaches 535. Half is carried by free paths of over 2.8 nm, in modes that hold 6.2% of the heat capacity. Half is carried by phonons that are faster than 2.8 km/s, and half by those that live longer than 0.91 ps. These medians follow whichever modes still carry the heat, so more scattering can raise them. Those figures are of the mean over directions. In the worst one, half of the heat is carried by modes that hold 0.16% of the heat capacity, and the carriers' velocities have a median component that way of 1.9 km/s, and their lifetimes a median of 1.0 ps. In the best, those are 4.7%, 2.2 km/s and 0.90 ps.", "By frequency, in steps of 50 cm⁻¹ from zero, the shares of the heat are 9, 12, 9, 5, 1, 3, 25, 23, 5 and 6%, with 1% above 500. By branch, counted from the lowest at each wavevector, the first 6 carry 2, 6, 2, 1, 0 and 2%, and the other 18 together 87%.", "These are the 8 modes with the largest shares of the heat on this mesh of 1,183 wavevectors, each with its number of equivalent wavevectors, its frequency, speed and lifetime, and their joint share: branch 2 at q = (1/13, 1/13, 0), ×4, 26 cm⁻¹, 2.8 km/s, 19 ps, 2.0%; branch 21 at q = (1/13, 0, 1/7), ×8, 356 cm⁻¹, 11 km/s, 1.1 ps, 1.7%; branch 2 at q = (1/13, 0, 0), ×4, 15 cm⁻¹, 2.2 km/s, 19 ps, 1.5%; branch 21 at q = (1/13, 0, 2/7), ×8, 335 cm⁻¹, 8.3 km/s, 1.2 ps, 1.2%; branch 21 at q = (1/13, 1/13, 2/7), ×8, 359 cm⁻¹, 8.2 km/s, 1.00 ps, 1.0%; branch 21 at q = (1/13, 1/13, 3/7), ×8, 352 cm⁻¹, 8.2 km/s, 0.95 ps, 0.9%; branch 21 at q = (2/13, 1/13, 3/7), ×16, 388 cm⁻¹, 6.3 km/s, 0.71 ps, 0.8%; branch 21 at q = (1/13, 1/13, 1/7), ×8, 377 cm⁻¹, 7.9 km/s, 0.82 ps, 0.7%. The modes nearest Γ also stand for the longer waves that the mesh misses, so their shares, and those of the lowest frequencies, depend on the mesh. The four-phonon rates are sampled at random, so the lifetime and share of a mode that is scattered mostly that way can be far off.", "It would be 62% higher without four-phonon scattering, the same with one isotope of each element, and 4% lower by relaxation times, which treat every collision as resisting the flow. The rise without four-phonon scattering is more than those collisions' share suggests, partly since it rests on modes with little other scattering, which are sampled coarsely. Tunnelling between modes gives 14% of it, or 0.19 W/(m K), which is left out of the shares of the heat above. Our own correction for the longest sound waves, which phono3py's mesh samples poorly, gives 2% of the conductivity. In grains of 100 nm, whose walls scatter every phonon, it is 1.28 W/(m K), or 96% as much. That includes 0.19 W/(m K) of tunnelling, which was calculated again with the walls' scattering added to the modes' widths. Of the heat in those grains, tunnelling aside, half is carried below 330 cm⁻¹ and nine tenths below 433, and the lowest three branches carry 8%. With tunnelling, the conductivity within such a grain is 1.77 W/(m K) along a, 1.77 along b and 0.30 along c. Tunnelling isn't calculated again for the mean values without four-phonon scattering and with one isotope of each element, but is held at 0.19 W/(m K).", "By the fitted force constants, the lowest optical mode at Γ is 37 cm⁻¹, moving the atoms mostly perpendicular to c, with 77% of its kinetic energy on Cu and 12% on S; and the lowest mode of the waves that double the cell, at Z, is 26 cm⁻¹, moving the atoms mostly perpendicular to c, with 42% of its kinetic energy on La (22% on La2 and 20% on La1), 34% on Cu and 15% on Te. Under 40 cm⁻¹ the fit can be off by tens of cm⁻¹, and can hide a weak instability. A mode can be low because its atoms are heavy, so these shares needn't show which atom is held most loosely.", "At 300 K its phonons are strongly damped. Heat then also shifts their frequencies, which is left out, and can change the value by a third or more.", "A separate calculation of its harmonic spectrum, by frozen waves, found no imaginary mode at its own wavevectors."]}, "run_times": {"this_property": ["Drawing of randomly displaced supercells: 1 s on 4 vCPUs (AMD EPYC).", "r²SCAN single point, 130 runs: from 16 s (24 atoms, 12 k-points) to 65 s (40 atoms, 2×2×2 k-mesh) on 4 vCPUs, summing to 73 min.", "r²SCAN single point, 14 runs: from 14 s (40 atoms, 12 k-points) to 30 s (40 atoms, 3×3×3 k-mesh) on 16 vCPUs (AMD EPYC), summing to 4.3 min.", "r²SCAN DFPT permittivity and Born charges with their ground state (8 atoms, 100 k-points, 324-point k-mesh for the density and further k-points of its own for the field's response): 74 s on 4 vCPUs (AMD EPYC).", "phono3py and FourPhonon, phonon Boltzmann transport with three-phonon scattering and randomly sampled four-phonon processes, after a fit of force constants to given forces (8 atoms, 1,183 three-phonon q-points): 2.1 min on 16 vCPUs (AMD EPYC).", "Together these used 6.6 vCPU-hours."]}}